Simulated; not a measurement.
{"formula": "MgMnRhCu", "space_group": "I-4m2", "property": "Bader charges", "method": {"name": "r²SCAN, with Bader's analysis of the density", "program": "our DFT code", "known_error": "In our tests on over 100 crystals, our DFT code's and VASP's mean charges of an element differed by 0.01 e in the median, and by about 0.3 e at most, in perchlorates, where our DFT code's match a calculation with all the electrons."}, "notes": ["A Bader charge is not an oxidation state: in a salt it's usually smaller, and in an alloy it also counts how the atoms share the space.", "Our own script averages the atoms' charges, and gives any maximum of the density on a bond between two like atoms of a non-metal or metalloid to those atoms.", "Electrons between the atoms, as in an electride, count as an atom's unless the density has a maximum there.", "The remaining notes are on the crystal's structure and ground state.", "r²SCAN can give a metal moments that are too large, or that the real one lacks, and can choose the wrong order."], "caution": "The crystal's structure or ground state is in some doubt; see the notes after the results.", "structure": {"cell": {"a": 4.079, "c": 6.776}, "sites": [["Mg", "2a", 0, 0, 0], ["Mn", "2b", 0, 0, 0.5], ["Rh", "2c", 0, 0.5, 0.25], ["Cu", "2d", 0, 0.5, 0.75]], "relaxed_in": "r²SCAN", "starting_structure": "a calculated one from the Alexandria database"}, "values": {"mean_charges_e": {"Mg": 1.58, "Mn": 0.53, "Rh": -1.51, "Cu": -0.6}, "mean_basin_volumes_Å3": {"Mg": 5.2, "Mn": 12.7, "Rh": 22.6, "Cu": 16.0}}, "ground_state": {"method": "r²SCAN", "program": "our DFT code", "energy_above_hull_meV_per_atom": 39, "magnetic_order": "antiferromagnetic"}, "notes_on_the_results": {"notes": ["The remaining notes are on the crystal's structure and ground state.", "The crystal's relaxation began in space group F-43m with 4 atoms in the primitive cell, and didn't keep that symmetry.", "Against the structure on which the magnetic orders were first compared, the lowest one's relaxation strains the crystal by up to 10.5%."]}, "run_times": {"this_property": ["Our DFT code, r²SCAN single point with Bader charges (8 atoms, 720 k-points, spin-polarised): 94 s on 4 vCPUs (Intel Xeon)."]}}